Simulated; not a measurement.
{"formula": "Mn2HfTaO8", "space_group": "Cmmm", "property": "magnetocrystalline anisotropy and orbital moments", "method": {"name": "r²SCAN with spin–orbit coupling, by second variation with a local stand-in for r²SCAN's exchange–correlation kernel in the spins' response", "program": "dft", "known_error": "On 20 ferromagnetic metals in our tests, given their measured structures and orders, it had the measured easy direction for 15 and the anisotropy constant within a factor of two for 10, but another order can reverse its sign."}, "notes": ["The finest k-mesh has 1,536 points, with 149 empty bands and a smearing of 0.1 eV.", "The remaining notes are on the crystal's structure and ground state.", "r²SCAN+U can choose the wrong magnetic order, or give one to a crystal that really has none."], "caution": "The crystal's structure or ground state is in some doubt; see the notes after the results.", "structure": {"cell": {"a": 6.535, "b": 6.656, "c": 6.093}, "sites": [["Mn", "4k", 0, 0, 0.2502], ["Hf", "2b", 0.5, 0, 0], ["Ta", "2c", 0.5, 0, 0.5], ["O", "4g", 0.1827, 0, 0], ["O", "4h", 0.1909, 0, 0.5], ["O", "8n", 0, 0.3025, 0.26]], "relaxed_in": "r²SCAN+U (U = 1.7 eV on Mn)", "starting_structure": "a calculated one from the Alexandria database"}, "values": {"anisotropy_constant_MJ_per_m3": null}, "ground_state": {"method": "r²SCAN+U", "program": "dft", "energy_above_hull_meV_per_atom": 71, "magnetic_order": "antiferromagnetic"}, "notes_on_the_results": {"notes": ["None of the figures below is given as a value, since it is an oxide or a halide that comes out as a metal, which is often false and then spoils the anisotropy.", "Spin–orbit coupling is added to the collinear state by second variation. In r²SCAN the spin moments within atomic spheres are Mn ±2.93 μB. This calculation leaves out the U, so its moments and gap differ from the ground state's.", "The easiest direction comes out as b. Spins along c cost 0.47 meV per magnetic atom more, and along a, the hardest, 0.77. The barrier between the first two is K = 1.13 MJ/m³.", "Orbital moments within atomic spheres, in second variation, with the spins along b and then along c, and positive where parallel to the atom's spin: Mn −0.024 and −0.017 μB.", "In the calculated order, spins are opposed in all of the Mn–Mn pairs at 3.05 Å. The real crystal's pattern can be another.", "The remaining notes are on the crystal's structure and ground state.", "The ground state's Fermi level lies about 0.7 eV above a gap of about 0.5 eV, with 2 electrons between them for every 24 atoms.", "The crystal comes out as a metal with its U, which suits insulators: a U favours moments, and an order of charges or orbitals that would open a gap can be missed."]}, "run_times": {"this_property": ["r²SCAN single point with force-theorem magnetic anisotropy, 2 runs (24 atoms, 192 k-points, spin-polarised): 83 s and 4.0 min (1,536-point k-mesh for the non-self-consistent bands) on 16 vCPUs (AMD EPYC).", "pymatgen, Ewald sums of magnetic dipoles: 1 s on 4 vCPUs (AMD EPYC).", "Together these used 87 vCPU-minutes."]}}